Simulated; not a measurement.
{"formula": "PuAgCd", "space_group": "P-6m2", "property": "relaxed structure and formation energy", "method": {"name": "r²SCAN", "program": "dft", "known_error": "On compounds of Pa to Cm in our tests, with or without rVV10, it missed over 50 measured formation enthalpies by 0.07 to 0.08 eV per atom and 147 volumes by 2.2% on average."}, "notes": ["A learned potential took the relaxation's first steps, and DFT finished it. No distortion of lower symmetry was looked for, except any that an order of spins or orbitals brings, so the crystal may be unstable against one.", "The values with spin–orbit coupling rest on a further run, with no atom moved and the spins started along c. All the others leave it out. With Pa to Cm we haven't tested the coupling's effect on the formation energy against measurement, and it can differ much between functionals and between programs.", "The hull is built from a list of measured and predicted phases of these elements, in the same method. Most of those were relaxed by a learned potential and then loosely by DFT, which in a few left the potential's cell as it was.", "In our tests the cohesive energies of 22 transition metals missed by 0.4 eV per atom on average, and a compound carries its elements' errors in proportion.", "In our tests the cohesive energies of Th to Cm missed by up to 1 eV per atom.", "The density takes Pu's mass number as 244.", "The states at the Fermi level are averaged over about 0.1 eV.", "Our list of phases has no other structure of this formula, so none was compared.", "A partly filled 5f shell has several states in r²SCAN, and a calculation can end in one that is up to 0.1 eV per atom above the lowest, with another gap and another ranking of the magnetic orders. In our tests, r²SCAN's volumes for metals with moments on plutonium ran from 6% too small to 10% too large.", "The moments on plutonium are the spins alone, without the orbital moment, which opposes the spin and is usually as large or larger. The real moments on plutonium, and their order, may be quite different, and in many such metals they vanish. With five 5f electrons plutonium's real moment is about 1 μB at most, and with six it is zero, so a larger spin here doesn't mean a larger real moment.", "Plutonium has no stable isotope, so this crystal is radioactive.", "DFT can miss strong correlation in the 5f bands of plutonium, so the real states at the Fermi level may be quite different.", "r²SCAN can give a metal moments that are too large, or that the real one lacks, and can choose the wrong order."], "values": {"formation_energy_eV_per_atom": -0.222, "energy_above_hull_meV_per_atom": 0, "cohesive_energy_eV_per_atom": 2.62, "band_gap_eV": 0.0, "states_at_fermi_level_per_eV_per_atom": 1.07, "unenhanced_sommerfeld_coefficient_mJ_per_K2_per_mol_of_atoms": 2.52, "density_g_per_cm3": 11.49, "volume_Å3_per_atom": 22.36, "magnetic_order": "antiferromagnetic", "kind_of_order_is_decided_in_this_method": true, "net_moment_μB_per_formula_unit": 0.0, "formation_energy_with_spin_orbit_eV_per_atom": -0.193, "band_gap_with_spin_orbit_eV": 0.0, "states_at_fermi_level_with_spin_orbit_per_eV_per_atom": 0.99, "dimensions_of_bonding": 3, "is_polar": false, "nearest_neighbours_Å": {"Ag–Cd": 2.94, "Pu–Pu": 3.0}, "neighbours": {"Pu": "2 Pu at 3.00 Å, 6 Cd at 3.30 Å and 6 Ag at 3.30 Å", "Ag": "3 Cd at 2.94 Å, 2 Ag at 3.00 Å and 6 Pu at 3.30 Å", "Cd": "3 Ag at 2.94 Å, 2 Cd at 3.00 Å and 6 Pu at 3.30 Å"}, "lowest_mixture_of_other_formulas": [{"formula": "PuAg2", "space_group": "P6/mmm", "share_of_atoms": 0.5, "formation_energy_eV_per_atom": -0.163, "structure_is_by_analogy": true}, {"formula": "PuCd2", "space_group": "P6/mmm", "share_of_atoms": 0.5, "formation_energy_eV_per_atom": -0.28, "structure_is_by_analogy": true}], "energy_above_that_mixture_meV_per_atom": 0}, "structure": {"cell": {"a": 5.084, "c": 2.997}, "sites": [["Pu", "1a", 0, 0, 0], ["Ag", "1d", "1/3", "2/3", 0.5], ["Cd", "1f", "2/3", "1/3", 0.5]], "relaxed_in": "r²SCAN", "before_relaxation": {"source": "a calculated one from the Open Quantum Materials Database", "space_group": "P-6m2", "cell": {"a": 5.076, "c": 3.005}, "sites": [["Pu", "1a", 0, 0, 0], ["Ag", "1d", "1/3", "2/3", 0.5], ["Cd", "1f", "2/3", "1/3", 0.5]]}}, "notes_on_the_results": {"notes": ["The formation energy is relative to distorted δ-Pu (not its usual form, antiferromagnetic in r²SCAN, unlike the real metal), fcc Ag and hcp Cd."]}, "run_times": {"relaxation_and_ground_state": ["The learned potential PET-OMat, first guess at the structure, which DFT may not use (3 atoms): 8 s on 4 vCPUs (Intel Xeon).", "r²SCAN single point, 10 runs (spin-polarised): from 17 s (3 atoms, 588 k-points, light settings) to 3.8 min (12 atoms, 144 k-points, light settings) on 4 vCPUs (Intel Xeon), summing to 14 min.", "r²SCAN single point, 2 runs (spin-polarised): 38 s (12 atoms, 144 k-points, light settings) and 2.8 min (6 atoms, 600 k-points) on 16 vCPUs (Intel Xeon).", "r²SCAN relaxation (3 atoms, 832 k-points, spin-polarised, 4 steps): 2.8 min on 4 vCPUs (Intel Xeon).", "r²SCAN relaxation, 4 runs (spin-polarised): from 1.9 min (6 atoms, 616 k-points, 4 steps) to 3.2 min (6 atoms, 288 k-points, 3 steps) on 16 vCPUs (Intel Xeon), summing to 9.6 min.", "r²SCAN single point, with its SCF unconverged (6 atoms, 600 k-points, spin-polarised): 13 min on 4 vCPUs (Intel Xeon).", "r²SCAN single point with band energies (6 atoms, 616 k-points, bands at 293 k-points, spin-polarised): 99 s on 16 vCPUs (Intel Xeon).", "r²SCAN single point with density of states (6 atoms, 144 k-points, 1,152-point k-mesh for the density of states, spin-polarised): 32 s on 16 vCPUs (Intel Xeon).", "r²SCAN+SOC single point with density of states (6 atoms, 144 k-points, 1,152-point k-mesh for the density of states): 2.9 min on 16 vCPUs (Intel Xeon).", "Together these used 6.8 vCPU-hours."]}}